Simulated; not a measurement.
{"formula": "Ba3Bi2RuO9", "space_group": "P-1", "property": "relaxed structure and formation energy", "method": {"name": "r²SCAN", "program": "dft", "known_error": "On oxides and halides in our tests, it missed measured formation enthalpies by 0.07 eV per atom and volumes by 1% on average. Its competing phases and elements may have used one too. Put on one zero, their energies agreed within 0.13 meV per atom in nine of ten, but about one magnetic run in fifty ended in another state."}, "notes": ["A learned potential took the relaxation's first steps, and DFT finished it. No distortion of lower symmetry was looked for, except any that an order of spins or orbitals brings, so the crystal may be unstable against one.", "The values with spin–orbit coupling rest on a further run, with no atom moved and the spins started along c. All the others leave it out. In our tests on four compounds of Pb, formation energies lay 0.12 eV per atom below measured enthalpies on average without the coupling, and 0.03 below with it.", "The hull is built from a list of measured and predicted phases of these elements, in the same method. Most of those were relaxed by a learned potential and then loosely by DFT, which in a few left the potential's cell as it was.", "In our tests the cohesive energies of 22 transition metals missed by 0.4 eV per atom on average, and a compound carries its elements' errors in proportion.", "Without spin–orbit coupling, which lowers free atoms of Tl, Pb, Bi and Po, the cohesive energy is too high.", "A label such as Ba1 counts that element's sites, in the structure's order.", "The formation energy is relative to bcc Ba, rhombohedral Bi, hcp Ru and O₂ molecules.", "Our list of phases has no other structure of this formula, so none was compared.", "With spin–orbit coupling a gap in r²SCAN is usually too narrow, so it needn't be nearer the real one than the gap without.", "The magnetic orders were compared without spin–orbit coupling, which is strong on Ru, and can change which is lowest.", "r²SCAN can choose the wrong magnetic order, or give one to a crystal that really has none."], "caution": "Some of these results are doubtful; see the notes after them.", "values": {"formation_energy_eV_per_atom": -2.027, "energy_above_hull_meV_per_atom": 2, "cohesive_energy_eV_per_atom": 4.86, "band_gap_eV": 0.8, "gap_is_direct": false, "least_direct_gap_eV": 0.84, "density_g_per_cm3": 7.59, "volume_Å3_per_atom": 15.68, "magnetic_order": "antiferromagnetic", "kind_of_order_is_decided_in_this_method": true, "net_moment_μB_per_formula_unit": 0.0, "formation_energy_with_spin_orbit_eV_per_atom": -1.961, "band_gap_with_spin_orbit_eV": 0.7, "dimensions_of_bonding": 3, "is_polar": false, "nearest_neighbours_Å": {"Ru–O": 1.95, "Bi–O": 2.09, "Ba–O": 2.73}, "neighbours": {"Ba1 and Ba3": "11 O at 2.73 to 3.40 Å [1 more O at 3.51 to 3.55 Å]", "Ba2": "12 O at 2.76 to 3.35 Å [distorted BaO₁₂ cuboctahedron]", "Bi1 and Bi3": "6 O at 2.21 to 2.40 Å [BiO₆ octahedron, angles 86 to 96°]", "Bi2": "6 O (2 at 2.09 and 4 at 2.12 Å) [BiO₆ octahedron]", "Ru": "6 O at 1.95 to 2.01 Å [RuO₆ octahedron]", "O1, O4, O5, O6, O7 and O9": "1 Ru at 1.95 to 2.01 Å, 1 Bi at 2.26 to 2.40 Å (Ru–O–Bi 163 to 172°) and 4 Ba at 2.73 to 3.35 Å", "O2": "2 Bi at 2.09 and 2.24 Å (167° apart) and 4 Ba (2 at 2.90, 1 at 3.15 and 1 at 3.33 Å)", "O3 and O8": "2 Bi at 2.12 to 2.25 Å (155 to 156° apart) and 3 Ba (2 at 2.73 to 2.95 and 1 at 3.32 to 3.40 Å)"}, "shortest_distances_of_other_pairs_Å": {"Ba–Bi": 3.61, "Ba–Ru": 3.61}, "lowest_mixture_of_other_formulas": [{"formula": "Ba2BiRuO6", "space_group": "R-3", "share_of_atoms": 0.667, "formation_energy_eV_per_atom": -2.046, "structure_is_from": "our own calculations"}, {"formula": "BaBiO3", "space_group": "C2/m", "share_of_atoms": 0.333, "formation_energy_eV_per_atom": -1.995, "structure_is_from": "the Materials Project"}], "energy_above_that_mixture_meV_per_atom": 2}, "structure": {"cell": {"a": 6.026, "b": 8.602, "c": 10.51, "alpha": 65.68, "beta": 72.88, "gamma": 89.48}, "sites": [["Ba", "2i", 0.1787, 0.4173, 0.6565], ["Ba", "2i", 0.1741, 0.9297, 0.6578], ["Ba", "2i", 0.5003, 0.7616, 0.0049], ["Bi", "1a", 0, 0, 0], ["Bi", "1c", 0, 0.5, 0], ["Bi", "2i", 0.3282, 0.3303, 0.33], ["Ru", "2i", 0.3315, 0.8344, 0.3331], ["O", "2i", 0.0079, 0.7533, 0.4647], ["O", "2i", -0.0298, 0.7296, 0.0241], ["O", "2i", 0.088, 0.3913, 0.1974], ["O", "2i", 0.212, 0.9284, 0.1623], ["O", "2i", 0.3534, 0.6139, 0.3196], ["O", "2i", 0.3469, 0.0761, 0.8065], ["O", "2i", 0.3076, 0.0579, 0.3511], ["O", "2i", 0.3571, 0.5844, 0.8732], ["O", "2i", 0.4543, 0.7465, 0.4989]], "relaxed_in": "r²SCAN", "before_relaxation": {"source": "a calculated one from the Materials Project", "space_group": "P-1", "cell": {"a": 6.11, "b": 8.672, "c": 10.556, "alpha": 66.23, "beta": 73.4, "gamma": 89.73}, "sites": [["Ba", "2i", 0.1677, 0.4129, 0.6626], ["Ba", "2i", 0.1731, 0.9261, 0.6594], ["Ba", "2i", 0.4985, 0.7549, 0.0031], ["Bi", "1a", 0, 0, 0], ["Bi", "1c", 0, 0.5, 0], ["Bi", "2i", 0.3313, 0.3319, 0.3362], ["Ru", "2i", 0.3338, 0.834, 0.332], ["O", "2i", 0.0098, 0.7709, 0.4629], ["O", "2i", 0.0179, 0.7325, 0.0233], ["O", "2i", 0.1187, 0.3759, 0.1864], ["O", "2i", 0.2175, 0.9478, 0.1609], ["O", "2i", 0.3157, 0.6129, 0.3144], ["O", "2i", 0.3418, 0.1009, 0.8038], ["O", "2i", 0.3511, 0.0507, 0.3563], ["O", "2i", 0.3509, 0.5702, 0.8566], ["O", "2i", 0.4502, 0.7212, 0.5015]]}}, "notes_on_the_results": {"notes": ["Through its 11 O, Ba1 shares faces with 6 Ba, 3 Bi and 3 Ru, edges with 2 Bi, and corners with 11 Ba. Through its 12 O, Ba2 shares faces with 6 Ba, 5 Bi and 3 Ru, and corners with 11 Ba. Through its 11 O, Ba3 shares faces with 5 Ba, 4 Bi and 2 Ru, edges with 1 Ba and 2 Bi, and corners with 10 Ba. Through its 6 O, Bi1 shares faces with 8 Ba, and corners with 2 Bi (Bi–O–Bi 167°) and 4 Ru. Through its 6 O, Bi2 shares faces with 4 Ba, edges with 4 Ba, and corners with 6 Bi (Bi–O–Bi 155 to 167°). Through its 6 O, Bi3 shares faces with 6 Ba, edges with 2 Ba, and corners with 2 Bi (Bi–O–Bi 155 to 156°) and 4 Ru. Through its 6 O, Ru shares faces with 8 Ba, and corners with 6 Bi.", "The band gap is indirect, from a point near k = (0.49, 0.5, 0.75) to the zone-boundary point k = (0.5, 0.5, 0.5). At their nearest, the two edges' k-points lie 0.17 Å⁻¹ apart. The least direct gap lies at a point near k = (0.5, 0.49, 0.25). Here k is in the reciprocal axes of the conventional cell.", "Spin–orbit coupling changes the gap by at most a third, and on average narrows the direct gaps by under a third of the least one, so the bands are taken not to be inverted by it.", "Without a U, the gap in r²SCAN of a compound with moments on an open d shell can be several times too narrow."]}, "run_times": {"relaxation_and_ground_state": ["The learned potential PET-MAD, first guess at the structure, which DFT may not use (30 atoms): 21 s on 4 vCPUs (AMD EPYC).", "r²SCAN single point, 25 runs: from 13 s (30 atoms, 45 k-points, light settings) to 1.7 min (30 atoms, 96 k-points, spin-polarised) on 16 vCPUs, summing to 15 min.", "r²SCAN relaxation (30 atoms, 45 k-points, spin-polarised, 10 steps): 84 s on 16 vCPUs (AMD EPYC).", "r²SCAN single point with band energies, 3 runs (30 atoms, spin-polarised): from 51 s (36 k-points, bands at 14 k-points) to 3.2 min (96 k-points, bands at 175 k-points) on 16 vCPUs (AMD EPYC), summing to 6.6 min.", "r²SCAN+SOC single point with band energies, 2 runs (30 atoms, 36 k-points): 11 min (bands at 14 k-points) and 2.1 h (with a search for the band edges over many further k-points) on 16 vCPUs (AMD EPYC).", "Together these used 43 vCPU-hours."]}}